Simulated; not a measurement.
{"formula": "Ga4Al2Sn", "space_group": "P-1", "property": "band gap", "method": {"name": "HSE06, without phonons or spin–orbit coupling", "program": "dft", "known_error": "In our tests HSE06 closed several narrow gaps, of up to 0.3 eV, and an optical one of 0.75 eV. A zero can also be false where the real crystal has a lower symmetry."}, "notes": ["The remaining notes are on the crystal's structure and ground state.", "r²SCAN puts grey tin, the reference for Sn, about 0.1 eV per atom too far below white tin, the metal (against the real difference in Mehl et al., arXiv:2010.07168). So a metal's formation energy can be about 0.1 eV too high for each Sn atom, as our fit to measured intermetallics also finds, with a wide scatter. That changes its energy above the hull only where elemental Sn is a competing phase."], "structure": {"cell": {"a": 5.372, "b": 5.469, "c": 5.581, "alpha": 68.08, "beta": 65.94, "gamma": 65.55}, "sites": [["Ga", "2i", 0.2862, 1.0014, 0.4172], ["Ga", "2i", 0.2971, 0.4098, 0.9899], ["Al", "2i", 0.2576, 0.4919, 0.4889], ["Sn", "1a", 0, 0, 0]], "relaxed_in": "r²SCAN", "starting_structure": "a calculated one from the Alexandria database"}, "values": {"band_gap_eV": 0.0, "band_gap_with_spin_orbit_eV": null}, "ground_state": {"method": "r²SCAN", "program": "dft", "energy_above_hull_meV_per_atom": 145, "band_gap_eV": 0.0, "band_gap_with_spin_orbit_eV": 0.0, "magnetic_order": "none"}, "notes_on_the_results": {"notes": ["HSE06 with spin–orbit coupling wasn't run, since so plain a metal would have no gap with it either."]}, "run_times": {"this_property": ["HSE06 single point with band energies (7 atoms, 5×5×5 k-mesh, bands at 11 k-points): 20 s on 16 vCPUs (AMD EPYC)."]}}